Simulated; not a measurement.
{"formula": "ZrZn2", "space_group": "Fd-3m", "property": "relaxed structure and ground state", "method": {"name": "PBE", "program": "dft", "in_general": "The crystal is relaxed with density functional theory in a plane-wave PAW code, using PBE, a GGA functional, with spin. DFT starts from a learned potential's guess (PET-MAD or PET-OMat) where that lies near the starting structure, and from the starting structure too where the guess goes far. A few collinear magnetic orders are tried wherever a moment survives, and the relaxation keeps the starting symmetry unless such an order lowers it. All this is at 0 K, for perfectly ordered crystals, without zero-point energy, spin–orbit coupling, a Hubbard U or long-range dispersion forces."}, "structure": {"origin_choice": 2, "cell": {"a": 7.398}, "sites": [["Zr", "8a", 0.125, 0.125, 0.125], ["Zn", "16d", 0.5, 0.5, 0.5]], "relaxed_in": "PBE", "starting_structure": "a measured one from the Crystallography Open Database", "before_relaxation": {"space_group": "Fd-3m", "origin_choice": 2, "cell": {"a": 7.397}, "sites": [["Zr", "8a", 0.125, 0.125, 0.125], ["Zn", "16d", 0.5, 0.5, 0.5]]}}, "values": {"volume_Å3_per_atom": 16.87, "density_g_per_cm3": 7.28, "formation_energy_eV_per_atom": -0.303, "band_gap_eV": 0.0, "magnetic_order": "ferromagnetic", "net_spin_moment_μB_per_formula_unit": 0.88, "largest_atomic_spin_moment_μB": 0.54}, "measured": ["Measured at an unlisted temperature: a = 7.397 Å (Schreurs et al., Materials Research Bulletin 24, 1141, 1989; COD 1540924). The relaxed volume is the same."], "notes_on_the_results": {"notes": ["Relaxed ZrZn₂: space group Fd-3m, 6 atoms in the primitive cell, 16.87 Å³ per atom, 7.28 g/cm³", "Neighbours: Zr has 12 Zn at 3.07 Å and 4 Zr at 3.20 Å. Zn has 6 Zn at 2.62 Å and 6 Zr at 3.07 Å [icosahedron].", "Formation energy: −0.303 eV per atom, from hcp Zr (space group P6_3/mmc) and hcp Zn (space group P6_3/mmc).", "Magnetism: ferromagnetic, with a net moment of 0.88 μB per formula unit (μ₀M = 0.202 T). The moments within atomic spheres, whose radii are about 0.4 of each atom's shortest bond and so grow with it, are Zr 0.54 μB.", "This is the lowest state found from seven collinear starts. On the structure relaxed from parallel spins, rougher runs with fewer k-points give the states these energies in meV per Zr, by the share of Zr–Zr pairs that are opposed: parallel, 0; 1/4 at 3.20 Å and 7/12 at 6.13 Å (0.4 μB on Zr), +24; 1/4 at 3.20 Å and 3/4 at 6.13 Å (0.4 μB on Zr), +30; half at 3.20 Å and half at 6.13 Å (0.3 μB on Zr), +39. With each relaxed and with the full k-points, the best other state of short period lies 26 meV per Zr higher. An order that turns over less often, as with two layers up and two down, or unevenly, as with one spin in four, lies closer to parallel spins, at +24 meV per Zr in the rougher runs, but isn't counted as the best other state. The list leaves out the state without moments, which lies at +51.", "Band gap (PBE): none, so it is a metal. The density of states at the Fermi level, averaged over about 0.1 eV, is 0.62 per eV per atom. Its spin polarisation is 42%, in favour of the minority spin."]}, "run_times": {"this_calculation": ["PBE single point, 10 runs: from 3 s (6 atoms, 7×7×7 k-mesh, light settings) to 13 s (12 atoms, 500 k-points, spin-polarised) on 4 vCPUs (AMD EPYC), summing to 66 s.", "PBE single point (24 atoms, 108 k-points, spin-polarised, light settings): 26 s on 16 vCPUs (AMD EPYC).", "PBE relaxation (6 atoms, 7×7×7 k-mesh, spin-polarised, 4 steps): 7 s on 4 vCPUs (AMD EPYC).", "PBE relaxation (12 atoms, 196 k-points, spin-polarised, 4 steps): 14 s on 16 vCPUs (AMD EPYC).", "PBE single point (6 atoms, 7×7×7 k-mesh, spin-polarised, light settings): 7 s on 4 vCPUs (AMD EPYC).", "PBE single point with band energies (6 atoms, 1,024 k-points, bands at 83 k-points, spin-polarised): 9 s on 4 vCPUs (AMD EPYC).", "Together these used 17 vCPU-minutes."]}}